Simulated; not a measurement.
{"film": "Ni2Al3", "face": "Ni₂Al₃(10-11)", "precursor": "NiCl2", "co_reactants": ["AlH3(N(CH3)3)"], "about": "A calculated cycle of thermal atomic layer deposition (ALD), in growth on one face of the film itself, so it says nothing of nucleation on another material. Its values are calculated, and use a measurement only where they say so. The precursor and the process may never have been tried, and volatility wasn't calculated. * marks an adsorbed species, (g) a gas and (s) a solid. Formulas show which atoms are joined, and no multiple bonds.", "caveat": "In rev-vdW-DF2's tests of this slab with Cl, CO and an adatom, a finer k-mesh than the energies' moved an energy of adsorption by up to 0.01 eV (0.9%), a wider cell (where the site was the same) by 0.01 eV (0.9%), and more held layers by 0.04 eV (2.9%), where the percentages are of those energies' mean size.", "series": ["Thermal ALD on Ni₂Al₃(10-11) with AlH3(N(CH3)3), in which the metal's precursor changes", "Thermal ALD on Ni₂Al₃(10-11) from NiCl2, in which the co-reactant changes", "Thermal ALD from NiCl2 and AlH3(N(CH3)3), in which the film or its face changes"], "conditions": "NiCl2 at 10 Pa for 2 s, then AlH3(N(CH3)3) at 100 Pa for 10 s, each followed by 5 s in vacuum. Single NiCl2 units are in equilibrium with larger molecules, which are taken to land as such units with no barrier.", "method": {"slab": "The slab was cut from the crystal at rev-vdW-DF2's lattice (a = 4.023, c = 4.895 Å), and is 8.5 Å thick, with its lowest 56% of atoms held and Al outermost. In rev-vdW-DF2 it had the lowest surface energy of 27 endings of 9 low-index faces that aren't polar, each in its smallest cell, at chemical potentials midway between those of the film's equilibria with its two neighbouring solids.", "dft": "Plane-wave PAW DFT in our DFT code. Each adsorbed fragment and each step was calculated alone on a slab about 11 to 14 Å wide. Learned potentials proposed poses and paths, and rev-vdW-DF2 gave the structures and the adsorbates' harmonic vibrations. r²SCAN+rVV10, optB88-vdW and RPBE are single points on those. optB88-vdW is close kin to rev-vdW-DF2, so their agreement shows little. RPBE has no dispersion, and can leave a molecule unbound on those structures, which acts as a false barrier to its landing, so its kinetics means little for bulky precursors.", "network": "The steps were listed by rule: the loss of each ligand, the scissions of small fragments, chosen transfers of H and of ligands, and the ways to volatile products. A step outside that list may be faster. A metal complex or silane that any of our cycles doses is taken only in the pose in which it lands, even where a step makes it on the face. Some have a form that is lower by 0.2 to about 2 eV, so such a step can be far too slow. A larger ligand breaks down only by the one or two routes that a rough search with the learned potential PET-MAD found easiest, and takes H in one order. That choice matters: for one Ru precursor, adding other cycles' carbon fragments cut the growth 7 to 600 times, and the precursor's own deposition thousands of times. The co-reactant by itself runs on all this cycle's steps, which depend on the precursor's ligands, so its own deposit, and whether growth counts as self-limited, can differ greatly between cycles on one face.", "rates": "Harmonic transition-state theory, on the adsorbates' own modes less a saddle's lowest, with those under 50 cm⁻¹ raised to that, and ideal gases with their full entropy. There's no tunnelling, and equivalent paths count once. Diffusion and a molecule's landing in its adsorbed state are assumed to have no barrier. An atom joins or leaves a solid, with no barrier, as a bare adatom. On a flat face a lone one usually lies well above the solid, so the last ligand may leave more easily at a real step or island. A metal atom can also do so with one of the face's O, as at a kink, and in a further run with one halogen. Either can give etching, which may or may not be real. Where DFT's layers of a compound film's own elements, or of Al or Zn, gather into islands, atoms also pass straight between those and the solids, which can speed etching as well as growth, though a step's values are a lone adatom's. Other atoms first have to leave theirs.", "simulation": "Our own mean-field rate equations, with 15 sites a nm² and nothing fitted to measurements, ran from the clean face for up to 100 cycles. Residues can go on building up for thousands, so even a growth that isn't marked as still changing may later fall, or stop. By-products never return, one with a metal, Si or B but no C or H leaves no faster than its vapour pressure in that functional allows (where it isn't also a reactant, and the calculated solids and 100 Pa of O2 can make it up; RPBE's is often many powers of ten above the others', and can give false etching), and the face keeps its structure. In a cycle, residues stay on top and block the face, and a solid that their chemical potentials favour is only noted. The precursor was also run by itself, on the steps that all its cycles on this face share, and once more with its metal's carbides, nitrides, oxides and phosphides free to grow and one atomic layer of the film within reach. Any carbon of its own can also become graphite, with no barrier, in a third such run, and in no other. In those three its own O, and its N except on a nitride, are crowded as its other fragments are. No other solid has a surface of its own, so the model can miss the growth of an oxide that ends a real window. The cycles ended sooner only where they repeated exactly, or were very slow to integrate. Any others are marked as still changing if their deposit varied by over 5% plus 0.005 atoms a nm² in the last 30, unless they swing. A swing's mean can depend on the time steps. The metal and each calculated compound of the film's two elements can grow, with no barrier to nucleation or to mixing, though a bare metal atom reaches a compound only through its pure solid, and one atomic layer of the earlier film can react in each cycle, or in the whole of a reactant's run by itself. Many windows rest on that depth. Bare foreign adatoms that are under 1e-20 a site name no solid, unless the face also holds islands of them, or bare carbon chains.", "crowding": "A fragment's binding weakens as in DFT's layers of it, or of one with the same two or more atoms other than H, and steeply beyond the densest, which a small cell can make too sharp for a large ligand. Any other, and NH3, is raised by the layer's spreading pressure times its van der Waals footprint, and if it's volatile by at most its binding. Any attraction in DFT's layers is left out, unless single atoms gather into islands. A gas with a calculated vapour pressure counts as volatile above 1e-4 Pa, a sharp switch that can itself start or stop the growth. Only this cycle's own layers lend their curves, so another cycle on this face may crowd the same fragment differently. A molecule that may lie on top of the layer takes almost no room, so one that evaporates slowly can pile up past a layer. A metal complex's saddle is raised as its reactants are, and any other by the mean of its two sides. There are no hydrogen bonds between unlike species, so NH3 and H2O are hindered too much. In 5678 of our rev-vdW-DF2 calculations of a fragment or a saddle in a layer of another, made after this rule was chosen, the mean rise was 0.52 eV, and 0.80 eV by this rule, whose mean error was 0.50 eV (77% of the rises' mean size). 40% of those layers were of O, CO, Cl or F, and 75% on pure metals. A full layer can jam, since a step's products need their whole size in it, which can give a false lack of growth. Growth can be very sensitive to those sizes: making one residue 7% smaller cut one cycle's a hundredfold, and giving fragments that differ only in H their own sizes, in place of one, moved some onsets by over 200 K, in several functionals alike. The model also assumes that H crowds only H, that bare metal atoms crowd only each other, that a co-reactant's own O, N, halogen, Si, B, Al or Zn species crowd only each other (but for O beside a halide or oxide precursor), and that all the rest crowd each other. In DFT's layers those groups do crowd each other. The assumption stands in for a real layer's defects and for reactions on top of it, so the groups' amounts can add up to more than a real face holds. One further run has a single group. Where a layer was calculated in two cells, and its lone fragment binds more strongly in the wider one than in the narrower, that gain is left out, as is any smaller repulsion. Once off its Al, the alane's amine is crowded with the precursor's residues, on its own layer's curve, but is raised by at most its binding."}, "checks_against_measurements": ["This model missed our pass mark against published processes (70% of each outcome right, and temperatures within 50 K, better than guessing their median and 75% in order). So did an earlier version, whose cases guided its changes. It ran at its own doses, on flat faces, and is fitted to no case, but wasn't built blind to any. Growth counted, self-limited or not, at any temperature that the paper tried, unless one foreign solid stayed favoured. The figures are rev-vdW-DF2's. Its new cases are too few for a pass. Of 6 processes that grew the metal, it grew it in 3, but all of those are just old cases with one more dose. In 6 that grew an oxide or a nitride, it grew no metal, but nothing else either. For 7 precursors, its temperatures of decomposition were a mean 219 K from the published ones (42% of the absolute temperature; +162 K with its sign), or 120 K (23%; +40 K) if their carbon can become graphite, against 85 K for guessing their median. Many of the published ones are only upper bounds, and one is disputed. On the old cases, which are no test of the changes, it grew the metal in 19 of the 24 that did (RPBE in 4, and rev-vdW-DF2 in 2 if every adsorbate crowds every other), and wrongly in 3 of the 11 that didn't. It was off by 78 K (16%; +58 K) in 18 lowest reported temperatures of growth, against 47 K for guessing, and by 267 K (50%; +255 K) in 8 of decomposition, or 126 K (24%; +37 K) with graphite, against 86 K. Temperatures outside 50 to 650 °C count as those ends, and without graphite 9 of the 15 precursors didn't decompose below 650 °C. Most of the processes that grew the metal burn the ligands of Ru, Rh or Ir, and none confirms the model's growth from a chloride, or of a silicide or an aluminide.", "The model also missed our pass mark on published processes for Co, Cu, Ni, Pt, W and four nitrides, with no silicide or aluminide among them. They were listed beforehand, but the model was then changed after runs on closely related cycles, and a few weren't calculated. In rev-vdW-DF2 it grew the metal in 13 of 15 that did (7 if every adsorbate crowds every other, and 4 in RPBE), though two of those were only a Cu precursor's own decomposition. The count stayed at 13 until more of nitrogen's steps were added, which made it 14, but that came after these results had been seen, so the gain is no test. It grew the metal in just 2 of 12 more that had been set aside as poorer tests. It grew a conducting nitride in 2 of 10 that did, and only from 450 °C. Of 28 that gave an oxide, another nitride or nothing, it wrongly grew the conductor in 11 (4 with that crowding), and nothing in 14. With O₂ or O₃ as the only co-reactant, all 12 processes of Co, Cu, Ni and W really gave oxides, but it gave the metal in 7. It was off by a mean 122 K (23% of the absolute temperature; +89 K with its sign) in 11 lowest reported temperatures of growth, most of all on the nitrides, against 79 K for guessing their median. In 11 temperatures of decomposition, many only bounds and none on Cu or Ni, it was off by 264 K (51%; +264 K), or 135 K (26%; +84 K) with graphite, against 66 K. Those figures count as 650 °C the 2 that didn't grow below that, and the 7 that didn't decompose (1 with graphite).", "Against the tabulated enthalpies of 26 whole reactions of 12 precursors (halides, carbonyls and RuO₄), for each molecule of precursor, the mean absolute error was 1.57 eV (47% of the mean size) in rev-vdW-DF2, 1.59 (47%) in r²SCAN+rVV10, 1.94 (57%) in optB88-vdW and 1.76 (52%) in RPBE. Every one was too far uphill in every method, so the methods' spread doesn't show this error. VASP repeated three of them in all but RPBE, and was a further 0.05 to 0.36 eV uphill (2% to 13% of the error). In rev-vdW-DF2, 93 differences between them of over 0.3 eV (5.1 on average) were 15% off, and 95% had the right sign. So rev-vdW-DF2 missed our pass mark (0.5 eV and 15%). For 3 that burn two precursors' ligands, the mean absolute error was 5.53 eV (8.9% of the mean size) in rev-vdW-DF2, 4.46 (7.1%) in r²SCAN+rVV10, 5.67 (9.1%) in optB88-vdW and 4.88 (7.8%) in RPBE. So rev-vdW-DF2 missed our pass mark (the same).", "Against 15 barriers of small molecules on Ru, Rh, Ir and NiAl, derived from measurements (three are those of functionals that match molecular beams, one of them RPBE), the mean absolute error was 0.41 eV (46% of the mean size) in rev-vdW-DF2, 0.50 (55%) in r²SCAN+rVV10, 0.35 (39%) in optB88-vdW and 0.16 (18%) in RPBE. On average rev-vdW-DF2 put the 7 from the gas 0.56 eV (77%) too low, the 5 splittings on the surface 0.29 eV (31%) too low and the 3 recombinations 0.28 eV (22%) too high. In rev-vdW-DF2, 29 differences between them of over 0.2 eV (0.87 on average) were 58% off, and 86% had the right sign. So rev-vdW-DF2 missed our pass mark (0.2 eV and 25%, with differences under 50% off and 85% right in sign). RPBE met it. Trends between faces are barely tested. No measured case had a halogen, a precursor or a large ligand, or was on Mo or a silicide.", "Against 9 binding energies of H, O and small molecules on Ru, Rh and Ir, derived from measurements, the mean absolute error was 0.33 eV (29% of the mean size) in rev-vdW-DF2, 0.49 (43%) in r²SCAN+rVV10, 0.33 (29%) in optB88-vdW and 0.29 (25%) in RPBE. In rev-vdW-DF2, all of them were too strong. RPBE's error is mostly that of NH₃ and two alkanes, which it binds too weakly or not at all. In rev-vdW-DF2, 7 differences between them of over 0.2 eV (0.61 on average) were 25% off, and 100% had the right sign. So rev-vdW-DF2 missed our pass mark (0.2 eV and 25%, with differences under 50% off and 85% right in sign). Trends between faces are barely tested. No measured case had a halogen, a precursor or a large ligand, or was on Mo or a compound."], "this_network": {"fragments": 63, "steps": {"with a saddle": 98, "with an estimated top": 3, "dropped, since a fragment of theirs falls apart by itself": 1}, "layers": 16}, "how_steps_are_given": "Each functional's list is the reaction energy and the barrier (electronic, in eV), and log10 of the rate constant per second at 200, 300 and 400 °C. All are for the bare face, and count from reactants that lie apart, so crowding changes them. A rate is the constant times each reactant's coverage, and a landing's is for one site at its dose's pressure. The bonds and the prefactor are rev-vdW-DF2's, and the prefactor goes with the electronic barrier at 300 °C. The lists of fastest steps rank only scissions, chosen transfers and desorption, and not additions or most other reverse steps, which may be faster.", "cycle": {"simulation": "rev-vdW-DF2's at 50 °C", "outcome": "growth, off the film's composition; the co-reactant by itself, from the clean face, goes on depositing its own metal", "its last cycle's balance for each Ni atom, to two figures, without traces but with side reactions, which an endless supply of gas can make huge": "5.2 AlH3(N(CH3)3)(g) + 0.5 [NiCl2]2(g) → NiAl3(s) + 1.4 Al(s) + 0.49 AlCl3(g) + 0.27 AlHCl2(g) + 5.2 N(CH3)3(g) + 7.7 H2(g)", "doubt": "For its gases to leave at 50 °C, the model's crowding has to weaken their binding: AlCl3's by at least 1.4 eV and AlHCl2's by at least 1.2 eV. On a real face they may stay, or react in another way.", "route": "One closed route along that cycle's net flows, for one unit of NiAl3. Others run beside it, so its net reaction needn't be the balance.", "net": {"reaction": "11/3 AlH3(N(CH3)3)(g) + 1/2 [NiCl2]2(g) → NiAl3(s) + 2/3 AlCl3(g) + 11/3 N(CH3)3(g) + 11/2 H2(g)", "electronic energy, and free energy at 200, 300 and 400 °C with each gas at 1 bar, in eV": {"rev-vdW-DF2": [-4.49, -7.72, -8.34, -8.97], "r²SCAN+rVV10": [-4.1, -7.33, -7.96, -8.59], "optB88-vdW": [-3.83, -7.06, -7.69, -8.32], "RPBE": [-4.9, -8.13, -8.75, -9.38]}, "agreement": "The functionals agree on the sign at 300 °C, where they differ by up to 1.06 eV, or 13% of its mean size.", "by_other_methods": {"about": "Enthalpy at 298 K, partly from measurement. The gases and the solid's free atoms are in each method, in Gaussians, with rev-vdW-DF2's vibrations. The atoms condense by their elements' measured enthalpies of sublimation (CRC Handbook, 2000), and a compound forms from its elements in rev-vdW-DF2. It has no spin–orbit coupling, whose lowering of a heavy atom would put deposition further downhill. No rate or simulation uses it. Against the tabulated enthalpies of 12 reductions of gaseous halides and oxides by H₂, the mean absolute error was 0.46 eV (20% of the mean size) in ωB97M-V, 0.55 (23%) in ωB97M(2) and 0.35 (15%) in CCSD(T). So ωB97M-V missed our pass mark (0.5 eV and 15%). On the 26 reactions by which the slabs' methods were checked, the mean absolute error was 0.72 eV (21% of the mean size) in ωB97M-V, 0.85 (25%) in ωB97M(2) and 0.32 (9.4%) in CCSD(T). On the 3 that burn ligands, the mean absolute error was 1.68 eV (2.7% of the mean size) in ωB97M-V, 1.68 (2.7%) in ωB97M(2) and 0.32 (2.1%) in CCSD(T) (on the 1 that gave a value). No scored case had Rh or Ir. The double hybrid ωB97M(2) can break down on Ni and Co complexes: it gives 4.0 eV for Ni(CO)4 → Ni + 4 CO, over twice CCSD(T)'s 1.9. No scored case had Co.", "enthalpy_at_25_°C_eV": {"ωB97M-V": -3.69, "ωB97M(2)": -3.47}}}, "doses": [{"dose": "NiCl2", "sum": "1/2 [NiCl2]2(g) + 5/3 Al* + 2/3 Cl* → 1/3 Ni2Al3(s) + 2/3 AlCl3(g) + 1/3 NiCl2*", "steps": [{"step": "[NiCl2]2(g) → 2 NiCl2*", "times": "1/2", "rev-vdW-DF2": [-9.94, 0.0, 3.5, 2.4, 1.1], "r²SCAN+rVV10": [0.0], "optB88-vdW": [-10.05, 0.0, 3.4, 2.2, 0.9], "RPBE": [-8.45, 0.0, 0.0, -1.1, -2.0]}, {"step": "NiCl2* + Al* → AlCl* + NiCl*", "times": "2/3", "note": "Its top is the highest of several saddles.", "rev-vdW-DF2": [0.08, 0.78, 4.4, 5.8, 6.9], "r²SCAN+rVV10": [0.18, 0.93, 2.8, 4.5, 5.8], "optB88-vdW": [0.07, 0.77, 4.5, 5.9, 6.9], "RPBE": [-0.17, 0.84, 3.7, 5.3, 6.4], "bonds_at_the_saddle": "Ni–Cl 2.16 Å, Cl–Al 3.46 Å", "log10_prefactor": 12.7}, {"step": "NiCl* → Ni* + Cl*", "times": "2/3", "rev-vdW-DF2": [0.13, 0.33, 9.1, 9.7, 10.1], "r²SCAN+rVV10": [0.29, 0.45, 7.8, 8.6, 9.2], "optB88-vdW": [0.11, 0.31, 9.3, 9.8, 10.3], "RPBE": [0.12, 0.35, 8.9, 9.5, 10.0], "bonds_at_the_saddle": "Ni–Cl 3.02 Å", "log10_prefactor": 12.6}, {"step": "AlCl* + Cl* → AlCl2*", "times": "2/3", "rev-vdW-DF2": [0.5, 0.68, 5.2, 6.4, 7.3], "r²SCAN+rVV10": [0.6, 0.69, 5.0, 6.3, 7.2], "optB88-vdW": [0.46, 0.66, 5.3, 6.6, 7.4], "RPBE": [0.63, 0.83, 3.5, 5.1, 6.2], "bonds_at_the_saddle": "Al–Cl 2.92 Å", "log10_prefactor": 12.4}, {"step": "AlCl2* + Cl* → AlCl3*", "times": "2/3", "rev-vdW-DF2": [-0.09, 0.39, 8.5, 9.3, 9.8], "r²SCAN+rVV10": [-0.19, 0.34, 9.1, 9.7, 10.1], "optB88-vdW": [-0.11, 0.39, 8.5, 9.2, 9.7], "RPBE": [0.02, 0.47, 7.6, 8.5, 9.1], "bonds_at_the_saddle": "Al–Cl 3.31 Å", "log10_prefactor": 12.6}, {"step": "AlCl3* → AlCl3(g)", "times": "2/3", "rev-vdW-DF2": [2.56, 2.56, -10.1, -5.6, -2.4], "r²SCAN+rVV10": [2.66, 2.66, -11.2, -6.4, -3.1], "optB88-vdW": [2.65, 2.65, -11.0, -6.3, -3.0], "RPBE": [1.81, 1.81, -2.1, 1.0, 3.2], "log10_prefactor": 17.0}, {"step": "Ni* → Ni(s)", "times": "2/3", "reaction_energy_eV": {"rev-vdW-DF2": 0.06, "r²SCAN+rVV10": -0.2, "optB88-vdW": 0.13, "RPBE": 0.2}}, {"step": "1/3 Ni(s) + Al* → 1/3 NiAl3(s)", "times": "2", "reaction_energy_eV": {"rev-vdW-DF2": -0.47, "r²SCAN+rVV10": -0.54, "optB88-vdW": -0.41, "RPBE": -0.43}}, {"step": "2/3 NiAl3(s) → 1/3 Ni2Al3(s) + Al*", "reaction_energy_eV": {"rev-vdW-DF2": -0.01, "r²SCAN+rVV10": 0.03, "optB88-vdW": -0.1, "RPBE": -0.04}}]}, {"dose": "AlH3(N(CH3)3)", "sum": "1/3 Ni2Al3(s) + 11/3 AlH3(N(CH3)3)(g) + 1/3 NiCl2* → NiAl3(s) + 5/3 Al* + 11/3 N(CH3)3(g) + 11/2 H2(g) + 2/3 Cl*", "steps": [{"step": "AlH3(N(CH3)3)(g) → AlH3(N(CH3)3)*", "times": "11/3", "rev-vdW-DF2": [-2.08, 0.0, 4.9, 4.9, 4.9], "r²SCAN+rVV10": [-2.41, 0.0, 4.9, 4.9, 4.9], "optB88-vdW": [-2.03, 0.0, 4.9, 4.9, 4.9], "RPBE": [-1.3, 0.0, 4.9, 4.9, 4.9]}, {"step": "AlH3(N(CH3)3)* → AlH2(N(CH3)3)* + H*", "times": "11/3", "rev-vdW-DF2": [0.09, 0.49, 9.1, 9.9, 10.5], "r²SCAN+rVV10": [0.17, 0.61, 7.9, 8.9, 9.7], "optB88-vdW": [0.06, 0.49, 9.1, 9.9, 10.5], "RPBE": [0.03, 0.41, 9.9, 10.6, 11.1], "bonds_at_the_saddle": "Al–H 2.98 Å", "log10_prefactor": 14.2}, {"step": "AlH2(N(CH3)3)* → AlH(N(CH3)3)* + H*", "times": "11/3", "rev-vdW-DF2": [-0.09, 0.36, 9.9, 10.5, 11.0], "r²SCAN+rVV10": [-0.05, 0.44, 9.1, 9.8, 10.4], "optB88-vdW": [-0.12, 0.37, 9.8, 10.5, 10.9], "RPBE": [-0.23, 0.32, 10.4, 10.9, 11.3], "bonds_at_the_saddle": "Al–H 2.82 Å", "log10_prefactor": 13.7}, {"step": "AlH(N(CH3)3)* → Al(N(CH3)3)* + H*", "times": "11/3", "rev-vdW-DF2": [-0.28, 0.29, 10.0, 10.5, 10.9], "r²SCAN+rVV10": [-0.28, 0.33, 10.2, 10.6], "optB88-vdW": [-0.31, 0.26, 10.4, 10.8, 11.1], "RPBE": [-0.38, 0.35, 9.3, 9.9, 10.4], "bonds_at_the_saddle": "Al–H 3.05 Å", "log10_prefactor": 13.1}, {"step": "Al(N(CH3)3)* → Al* + N(CH3)3*", "times": "11/3", "rev-vdW-DF2": [-0.09, 0.68, 6.8, 7.9, 8.8], "r²SCAN+rVV10": [-0.04, 0.83, 5.1, 6.6, 7.7], "optB88-vdW": [-0.09, 0.65, 7.1, 8.3, 9.1], "RPBE": [0.21, 0.66, 7.0, 8.2, 9.0], "bonds_at_the_saddle": "Al–N 3.43 Å", "log10_prefactor": 13.9}, {"step": "N(CH3)3* → N(CH3)3(g)", "times": "11/3", "rev-vdW-DF2": [1.11, 1.11, 6.1, 7.9, 9.2], "r²SCAN+rVV10": [1.2, 1.2, 5.1, 7.1, 8.5], "optB88-vdW": [1.15, 1.15, 5.6, 7.5, 8.8], "RPBE": [0.3, 0.3, 13.0, 13.1, 13.1], "log10_prefactor": 17.6}, {"step": "NiCl2* → NiCl* + Cl*", "times": "1/3", "rev-vdW-DF2": [-0.26, 0.12, 11.2, 11.5, 11.6], "r²SCAN+rVV10": [-0.16, 0.2, 10.4, 10.8, 11.0], "optB88-vdW": [-0.26, 0.1, 11.4, 11.6, 11.7], "RPBE": [-0.29, 0.12, 11.3, 11.5, 11.6], "bonds_at_the_saddle": "Ni–Cl 2.96 Å", "log10_prefactor": 12.5}, {"step": "1/3 Ni2Al3(s) + Al* → 2/3 NiAl3(s)", "reaction_energy_eV": {"rev-vdW-DF2": 0.01, "r²SCAN+rVV10": -0.03, "optB88-vdW": 0.1, "RPBE": 0.04}}, {"step": "NiCl* → Ni* + Cl*", "times": "1/3", "values": "as above"}, {"step": "2 H* → H2*", "times": "11/2", "rev-vdW-DF2": [0.8, 1.05, 2.4, 4.2, 5.6], "r²SCAN+rVV10": [0.92, 1.19, 0.9, 3.0, 4.5], "optB88-vdW": [0.87, 1.13, 1.5, 3.5, 5.0], "RPBE": [0.73, 1.05, 2.3, 4.2, 5.6], "bonds_at_the_saddle": "H–H 0.92 Å", "log10_prefactor": 13.4}, {"step": "H2* → H2(g)", "times": "11/2", "rev-vdW-DF2": [0.05, 0.05, 11.5, 11.4, 11.3], "r²SCAN+rVV10": [0.05, 0.05, 11.5, 11.4, 11.3], "optB88-vdW": [0.06, 0.06, 11.3, 11.3, 11.2], "RPBE": [-0.01, 0.0, 12.1, 11.9, 11.8], "log10_prefactor": 11.8}, {"step": "Ni* → Ni(s)", "times": "1/3", "values": "as above"}, {"step": "1/3 Ni(s) + Al* → 1/3 NiAl3(s)", "values": "as above"}]}]}, "competing_reactions": {"fastest_steps_of_each_reactant_and_ligand": {"NiCl2*": [{"step": "NiCl2* → NiCl* + Cl*", "values": "as above"}, {"step": "AlH3* + NiCl2* → AlH3Cl* + NiCl*", "rev-vdW-DF2": [-0.03, 0.56, 6.9, 8.0, 8.7], "r²SCAN+rVV10": [-0.05, 0.67, 5.8, 7.1, 8.0], "optB88-vdW": [-0.05, 0.52, 7.3, 8.3, 9.0], "RPBE": [-0.19, 0.59, 6.6, 7.7, 8.5], "bonds_at_the_saddle": "Ni–Cl 2.95 Å, Al–Cl 3.76 Å", "log10_prefactor": 12.9}, {"step": "NiCl2* + AlH2* → AlH2Cl* + NiCl*", "rev-vdW-DF2": [-0.13, 0.73, 5.0, 6.4, 7.4], "r²SCAN+rVV10": [0.01, 0.83, 3.9, 5.5, 6.6], "optB88-vdW": [-0.2, 0.69, 5.5, 6.8, 7.7], "RPBE": [-0.19, 0.82, 4.1, 5.6, 6.7], "bonds_at_the_saddle": "Ni–Cl 2.63 Å, Al–Cl 3.13 Å", "log10_prefactor": 12.8}, {"step": "NiCl2* → NiCl2(g)", "rev-vdW-DF2": [5.51, 5.51, -41.1, -31.1, -24.0], "r²SCAN+rVV10": [5.36, 5.36, -39.6, -29.8, -22.9], "optB88-vdW": [5.55, 5.55, -41.6, -31.4, -24.3], "RPBE": [4.56, 4.56, -31.0, -22.7, -16.9], "log10_prefactor": 17.4}], "AlH3(N(CH3)3)*": [{"step": "AlH3(N(CH3)3)* → AlH2(N(CH3)3)* + H*", "values": "as above"}, {"step": "AlH3(N(CH3)3)* → AlH3* + N(CH3)3*", "rev-vdW-DF2": [0.0, 1.03, 3.4, 5.3, 6.5], "r²SCAN+rVV10": [0.12, 1.18, 1.8, 3.9, 5.4], "optB88-vdW": [-0.01, 1.02, 3.5, 5.3, 6.6], "RPBE": [0.14, 0.92, 4.6, 6.2, 7.3], "bonds_at_the_saddle": "Al–N 3.23 Å", "log10_prefactor": 14.3}, {"step": "AlH3(N(CH3)3)* → AlH3(N(CH3)3)(g)", "rev-vdW-DF2": [2.08, 2.08, -3.2, 0.5, 3.0], "r²SCAN+rVV10": [2.41, 2.41, -6.8, -2.5, 0.5], "optB88-vdW": [2.03, 2.03, 0.9, 3.4], "RPBE": [1.3, 1.3, 5.1, 7.3, 8.8], "log10_prefactor": 18.7}], "N(CH3)3*": [{"step": "N(CH3)3* → N(CH3)3(g)", "values": "as above"}, {"step": "N(CH3)3* → CH3N(CH2)CH3* + H*", "rev-vdW-DF2": [-0.57, 1.21, 1.5, 3.4, 4.8], "r²SCAN+rVV10": [-0.63, 1.29, 0.7, 4.2], "optB88-vdW": [-0.64, 1.25, 1.1, 3.1, 4.5], "RPBE": [-0.49, 1.34, 0.1, 2.3, 3.8], "bonds_at_the_saddle": "C–H 1.51 Å", "log10_prefactor": 14.1}]}, "the_precursor_alone": {"about": "One dose and purge of the precursor on the clean face at 400 °C, in rev-vdW-DF2's simulation.", "gases_given_off_less_taken_up_per_nm2": {"NiCl2(g)": -31, "Cl2(g)": 16, "AlCl3(g)": 5.8, "[NiCl2]2(g)": -0.11}, "left_on_each_nm2": {"Ni*": 12, "NiCl2*": 3.7, "AlCl3*": 1.8, "Cl*": 0.48}, "doubt": "For its gases to leave at 400 °C, the model's crowding has to weaken their binding: Cl2's by at least 3.7 eV. On a real face they may stay, or react in another way.", "one_of_its_routes": "NiCl2(g) → Ni(s) + Cl2(g)", "steps": [{"step": "NiCl2(g) → NiCl2*", "rev-vdW-DF2": [-5.51, 0.0, 3.4, 3.8, 3.8], "r²SCAN+rVV10": [-5.36, 0.0, 3.2, 3.8, 3.8], "optB88-vdW": [-5.55, 0.0, 3.5, 3.8, 3.8], "RPBE": [-4.56, 0.0, 3.9, 3.8, 3.8]}, {"step": "NiCl2* → NiCl* + Cl*", "values": "as above"}, {"step": "NiCl* → Ni* + Cl*", "values": "as above"}, {"step": "2 Cl* → Cl2(g)", "note": "No minimum was found for Cl2*, whose pieces stand for it.", "rev-vdW-DF2": [5.87, 5.87, -46.6, -35.9, -28.3], "r²SCAN+rVV10": [6.28, 6.28, -51.1, -39.5, -31.5], "optB88-vdW": [5.97, 5.97, -47.7, -36.8, -29.1], "RPBE": [5.38, 5.38, -41.5, -31.6, -24.7], "log10_prefactor": 15.7}, {"step": "Ni* → Ni(s)", "values": "as above"}]}, "by_thermodynamics": {"about": "Each reactant's most favourable overall reaction by itself or with the film, whatever its rate, among the calculated solids and this network's gases, by rev-vdW-DF2's free energy at 300 °C.", "NiCl2": {"reaction": "5/3 Ni2Al3(s) + NiCl2(g) → 2/3 AlCl3(s) + 13/3 NiAl(s)", "electronic energy, and free energy at 200, 300 and 400 °C with each gas at 1 bar, in eV": {"rev-vdW-DF2": [-4.76, -3.83, -3.65, -3.47], "r²SCAN+rVV10": [-4.65, -3.72, -3.53, -3.35], "optB88-vdW": [-4.7, -3.77, -3.58, -3.4], "RPBE": [-3.49, -2.56, -2.38, -2.2]}, "agreement": "The functionals agree on the sign at 300 °C, where they differ by up to 1.27 eV, or 39% of its mean size."}, "AlH3(N(CH3)3)": {"reaction": "AlH3(N(CH3)3)(g) → AlN(s) + 3 CH4(g)", "electronic energy, and free energy at 200, 300 and 400 °C with each gas at 1 bar, in eV": {"rev-vdW-DF2": [-4.87, -5.97, -6.21, -6.44], "r²SCAN+rVV10": [-5.29, -6.39, -6.63, -6.86], "optB88-vdW": [-4.94, -6.04, -6.27, -6.5], "RPBE": [-4.98, -6.09, -6.32, -6.55]}, "agreement": "The functionals agree on the sign at 300 °C, where they differ by up to 0.42 eV, or 7% of its mean size."}}, "decomposition_in_the_gas": {"method": "Single points in Gaussian bases in our DFT code, on PBE0-D3(BJ) structures, for the single steps that a search with the learned potential OrbMol-v2 found likeliest. Saddles have transition-state theory's rates, and bonds that break without one a ceiling, from rejoining at every collision. The rates are for 10 Pa of the vapour in 100 Pa of N2, and are forward ones alone, so less is lost where the products rejoin. Surfaces, chains and routes of several steps aren't counted, and can be far faster. Against 5 measured rates of silanes' and aluminium alkyls' eliminations at high pressure, the rates were off by a mean factor of 18.1 in ωB97M-V, 19.8 in PBE0-D3(BJ) and 86.0 in r²SCAN-D4. As free-energy barriers, in ωB97M-V, 8 differences between them of over 0.2 eV (0.68 on average) were 29% off, and 100% had the right sign. So ωB97M-V missed our pass mark (tenfold, with differences under 50% off and 85% right in sign). No transition metal's rate was checked, nor the slowing at low pressure. These rates aren't in the simulation.", "NiCl2": {"fastest_at_400_°C": "NiCl2 → NiCl + Cl", "doubts": ["These are the rates of the route through single NiCl2 alone, and neither the vapour's rate nor a ceiling on it: at 300 °C it's mostly oligomers, which may decompose far faster by themselves."], "log10 of the calculated channels' forward rate per second at 200, 300 and 400 °C": {"ωB97M-V": [-29.8, -21.9, -16.8], "PBE0-D3(BJ)": [-31.4, -23.2, -17.9], "r²SCAN-D4": [-35.1, -26.2, -20.6], "ωB97M(2)": [-28.6, -20.9, -16.0], "CCSD(T)": [-32.5, -24.1, -18.7]}, "notes_on_the_results": {"doubts": ["The splitting of Ni2Cl4 isn't counted as decomposition. In ωB97M-V, under 0.1% of the formula units in 10 Pa are single NiCl2 at 100 °C, and 96.7% at 400 °C. The total lacks their reactions with each other, and the oligomers' own channels."]}}, "AlH3(N(CH3)3)": {"fastest_at_400_°C": "AlH3(N(CH3)3) → AlH3 + N(CH3)3", "log10 of a ceiling on the calculated channels' forward rate per second at 200, 300 and 400 °C": {"ωB97M-V": [2.3, 4.2, 5.3], "PBE0-D3(BJ)": [2.3, 4.2, 5.3], "r²SCAN-D4": [2.0, 4.1, 5.2], "ωB97M(2)": [2.2, 4.2, 5.3], "CCSD(T)": [2.1, 4.1, 5.3]}}}}, "simulated_growth": {"about": "Simulated every 25 °C. Growth is the metal's atoms a nm² in the last cycle, and counts from 0.15. It's unlimited, as in chemical vapour deposition, if it's over 30 or if a dose of the precursor by itself still deposits over a quarter as much after 200 to 1,900 s of it, on the shared steps, which lack any traps or routes that this cycle's add. That deposit may then still be changing, by tenfold or more. What one reactant deposits otherwise is named at about that share, and etching is a net loss of the metal. Such rates assume an endless supply of gas. Self-limited growth needn't be saturated, since the cycle may clear the residues that stop a reactant by itself. A window is where growth is self-limited, the metal's share of the deposit is within 9 at.% of the film's, the precursor doesn't go on depositing with its residues, and no foreign solid is named. One is named only if it's favoured at the end of every dose (in unlimited growth, of the precursor's), among the elements and the incomplete set of compounds, nearly all binary, that were calculated. The face also has to hold over one atom a nm² of each of its foreign elements, even if only in whole ligands, so a solid may be favoured within a window too. Of several, the one that gains most for each of its atoms is named, though another may be more stable. All four functionals put every checked deposition from a halide, a carbonyl or RuO4 too far uphill, by about half of its enthalpy's mean size, so a lack of growth, or etching, may be false even where they agree.", "doubt": "For this halide the functionals may err downhill. rev-vdW-DF2's enthalpy of NiCl2(g) → Ni(s) + Cl2(g) at 25 °C is 0.29 eV, 63% under CCSD(T)'s 0.78 (which uses the metal's measured sublimation), and optB88-vdW's is near it. So their growth, above all by the precursor alone, may be false or begin too cold. Any metal from the precursor by itself grows at this compound face's rates, though it would soon cover the face, so such growth may be false. No calculated solid limits how fast AlHCl2 can leave, so that volatility is assumed. AlCl or AlCl3 leaves as fast as its vapour pressure in the model allows at 75 and 175 °C in optB88-vdW. That rate is an upper bound, and the pressure can be several powers of ten off, so any etching, onset or end of growth there is unsure. In rev-vdW-DF2 NiCl2's dose is over 10,000 times its vapour pressure at 50 to 275 °C, so it would probably just condense there. The model doesn't let it, so any growth there may be false. In rev-vdW-DF2 at 75 to 400 °C a dose converts or removes nearly all of the main solid in the one layer within reach, so with a deeper reach it might go on. Near or below the simulated amounts of N*, DFT's layers rebuild the face or react, so their saturation is unsure, and a real face may go on reacting.", "rev-vdW-DF2": {"outcomes": {"75 to 275 °C": "the cycles deposit an excess of the co-reactant's metal, off the film's composition; a dose converts or removes nearly all of the main solid within reach, so the amounts may depend on that assumed depth; the co-reactant by itself, from the clean face, goes on depositing its own metal", "300 °C": "unlimited growth, off the film's composition, with solid NiCl2 favoured; a dose converts or removes nearly all of the main solid within reach, so the amounts may depend on that assumed depth; the co-reactant by itself, from the clean face, goes on depositing its own metal", "325 °C": "unlimited growth, off the film's composition; a dose converts or removes nearly all of the main solid within reach, so the amounts may depend on that assumed depth; the co-reactant by itself, from the clean face, goes on depositing its own metal", "350 to 425 °C": "unlimited growth, off the film's composition, with solid AlN favoured; a dose converts or removes nearly all of the main solid within reach, so the amounts may depend on that assumed depth; the co-reactant by itself, from the clean face, goes on depositing its own metal", "450 to 650 °C": "unlimited growth, off the film's composition, with solid C favoured; a dose converts or removes nearly all of the main solid within reach, so the amounts may depend on that assumed depth; the co-reactant by itself, from the clean face, goes on depositing its own metal"}, "°C": [100, 150, 200, 250, 300, 350, 400], "Ni in a cycle": [15, 20, 21, 23, 35, 42, 49], "Al in a cycle": [12000000, 640000, 440], "Ni from the precursor alone": [0, 0.0065, 0.22, 0.39, 0.94, 7.4, 15], "atoms from AlH3(N(CH3)3) alone, in one dose after a long exposure of the clean face": [2700000, 830000], "still_changing_in_the_last_cycle": "350 to 650 °C"}, "r²SCAN+rVV10": {"outcomes": {"50 °C": "no growth of Ni2Al3, with solid AlCl3 favoured; the co-reactant by itself, from the clean face, goes on depositing its own metal", "75 °C": "no growth of Ni2Al3; the co-reactant by itself, from the clean face, goes on depositing its own metal", "100 °C": "growth, off the film's composition; the co-reactant by itself, from the clean face, goes on depositing its own metal", "125 to 375 °C": "the cycles deposit an excess of the co-reactant's metal, off the film's composition; a dose converts or removes nearly all of the main solid within reach, so the amounts may depend on that assumed depth; the co-reactant by itself, from the clean face, goes on depositing its own metal", "400 °C": "unlimited growth, off the film's composition, with solid AlN favoured; a dose converts or removes nearly all of the main solid within reach, so the amounts may depend on that assumed depth; the co-reactant by itself, from the clean face, goes on depositing its own metal", "425 to 450 °C": "unlimited growth, off the film's composition; a dose converts or removes nearly all of the main solid within reach, so the amounts may depend on that assumed depth; the co-reactant by itself, from the clean face, goes on depositing its own metal", "475 to 650 °C": "unlimited growth, off the film's composition, with solid C favoured; a dose converts or removes nearly all of the main solid within reach, so the amounts may depend on that assumed depth; the co-reactant by itself, from the clean face, goes on depositing its own metal"}, "°C": [100, 150, 200, 250, 300, 350, 400], "Ni in a cycle": [5.7, 13, 14, 17, 23, 27, 32], "Al in a cycle": [28, 1200, 22000, 240000, 8200000, 300000], "Ni from the precursor alone": [0, 0, -0.029, -0.013, 0.01, 0, 0], "atoms from AlH3(N(CH3)3) alone, in one dose after a long exposure of the clean face": [34, 3600000, 4800000], "still_changing_in_the_last_cycle": "50 and 375 to 650 °C", "earlier_cycles_that_did_grow_where_the_last_doesn't,_if_ten_or_more": {"75 °C": 19}, "at_75_°C_where_the_cycles_give_no_growth": {"left_on_each_nm2": {"AlH3Cl*": 9.1, "NiCl2*": 5.5, "Al*": 4.6}, "most_limiting_step": "NiCl2* + Al* → AlCl* + NiCl*, in the dose and purge of AlH3(N(CH3)3). Its barrier on the bare face is 0.93 eV. Made ten times faster both ways, it raises the growth a few cycles later from 0.12 to 0.41, the most of 13 tried that pile up no residue. Over the last 20 of 200 more cycles the mean growth is 0.36 with that haste, and 0.12 without."}}, "optB88-vdW": {"outcomes": {"50 °C": "growth, with solid AlCl3 favoured; the co-reactant by itself, from the clean face, goes on depositing its own metal", "75 °C": "the cycles deposit an excess of the co-reactant's metal, off the film's composition; the co-reactant by itself, from the clean face, goes on depositing its own metal", "100 to 250 °C": "the cycles deposit an excess of the co-reactant's metal, off the film's composition; a dose converts or removes nearly all of the main solid within reach, so the amounts may depend on that assumed depth; the co-reactant by itself, from the clean face, goes on depositing its own metal", "275 °C": "the cycles deposit an excess of the co-reactant's metal, off the film's composition, with solid AlN favoured; a dose converts or removes nearly all of the main solid within reach, so the amounts may depend on that assumed depth; the co-reactant by itself, from the clean face, goes on depositing its own metal", "300 to 325 °C": "unlimited growth, off the film's composition, with solid C favoured; a dose converts or removes nearly all of the main solid within reach, so the amounts may depend on that assumed depth; the co-reactant by itself, from the clean face, goes on depositing its own metal", "350 °C": "unlimited growth, off the film's composition, with solid AlN favoured; a dose converts or removes nearly all of the main solid within reach, so the amounts may depend on that assumed depth; the co-reactant by itself, from the clean face, goes on depositing its own metal", "375 to 400 °C": "the cycles deposit an excess of the co-reactant's metal, off the film's composition, with solid AlN favoured; a dose converts or removes nearly all of the main solid within reach, so the amounts may depend on that assumed depth; the co-reactant by itself, from the clean face, goes on depositing its own metal", "425 to 550 °C": "unlimited growth, off the film's composition, with solid C favoured; a dose converts or removes nearly all of the main solid within reach, so the amounts may depend on that assumed depth; the co-reactant by itself, from the clean face, goes on depositing its own metal", "575 to 650 °C": "unlimited growth, off the film's composition; a dose converts or removes nearly all of the main solid within reach, so the amounts may depend on that assumed depth; the co-reactant by itself, from the clean face, goes on depositing its own metal"}, "°C": [100, 150, 200, 250, 300, 350, 400], "Ni in a cycle": [14, 16, 19, 21, 31, 32, 30], "Al in a cycle": [320, 91], "Ni from the precursor alone": [0, -0.028, 0.057, 0.1, 0.33, 2.3], "atoms from AlH3(N(CH3)3) alone, in one dose after a long exposure of the clean face": [1200000], "still_changing_in_the_last_cycle": "300 to 600 °C"}, "RPBE": {"outcomes": {"50 °C": "the cycles deposit an excess of the co-reactant's metal, off the film's composition; the co-reactant by itself, from the clean face, goes on depositing its own metal", "75 to 225 °C": "the cycles deposit an excess of the co-reactant's metal, off the film's composition; a dose converts or removes nearly all of the main solid within reach, so the amounts may depend on that assumed depth; the co-reactant by itself, from the clean face, goes on depositing its own metal", "250 to 500 °C": "unlimited growth, off the film's composition; a dose converts or removes nearly all of the main solid within reach, so the amounts may depend on that assumed depth; the co-reactant by itself, from the clean face, goes on depositing its own metal", "525 to 650 °C": "the cycles deposit an excess of the co-reactant's metal, off the film's composition; a dose converts or removes nearly all of the main solid within reach, so the amounts may depend on that assumed depth; the co-reactant by itself, from the clean face, goes on depositing its own metal"}, "°C": [100, 150, 200, 250, 300, 350, 400], "Ni in a cycle": [16, 19, 21, 31, 32, 34, 33], "Al in a cycle": [1100000, 4400000, 10000000, 10000000], "Ni from the precursor alone": [-0.011, 0, 0, 0, 0, 0, 0], "atoms from AlH3(N(CH3)3) alone, in one dose after a long exposure of the clean face": [1100000, 4400000, 10000000, 10000000], "still_changing_in_the_last_cycle": "550 to 650 °C"}, "rev-vdW-DF2, if every adsorbate crowds every other": {"50 °C": "no growth of Ni2Al3, with solid AlCl3 favoured; the co-reactant by itself, from the clean face, goes on depositing its own metal", "75 to 175 °C": "no growth of Ni2Al3; the co-reactant by itself, from the clean face, goes on depositing its own metal", "200 to 300 °C": "unlimited growth, off the film's composition, with solid NiCl2 favoured; the co-reactant by itself, from the clean face, goes on depositing its own metal", "325 to 525 °C": "unlimited growth, off the film's composition; the co-reactant by itself, from the clean face, goes on depositing its own metal", "550 to 650 °C": "unlimited growth, off the film's composition, with solid AlN favoured; a dose converts or removes nearly all of the main solid within reach, so the amounts may depend on that assumed depth; the co-reactant by itself, from the clean face, goes on depositing its own metal"}, "rev-vdW-DF2, if a metal atom can join or leave the film with one halogen, as at a kink": {"75 to 250 °C": "the cycles deposit an excess of the co-reactant's metal, off the film's composition; a dose converts or removes nearly all of the main solid within reach, so the amounts may depend on that assumed depth; the co-reactant by itself, from the clean face, goes on depositing its own metal", "275 to 300 °C": "unlimited growth, off the film's composition, with solid NiCl2 favoured; a dose converts or removes nearly all of the main solid within reach, so the amounts may depend on that assumed depth; the co-reactant by itself, from the clean face, goes on depositing its own metal", "325 °C": "unlimited growth, off the film's composition; a dose converts or removes nearly all of the main solid within reach, so the amounts may depend on that assumed depth; the co-reactant by itself, from the clean face, goes on depositing its own metal", "350 to 425 °C": "unlimited growth, off the film's composition, with solid AlN favoured; a dose converts or removes nearly all of the main solid within reach, so the amounts may depend on that assumed depth; the co-reactant by itself, from the clean face, goes on depositing its own metal", "450 to 650 °C": "unlimited growth, off the film's composition, with solid C favoured; a dose converts or removes nearly all of the main solid within reach, so the amounts may depend on that assumed depth; the co-reactant by itself, from the clean face, goes on depositing its own metal"}}, "one_simulated_cycle": {"about": "Cycle 100 of rev-vdW-DF2's simulation at 50 °C, on each nm². Only the largest amounts are given.", "doses": [{"dose": "NiCl2", "gases_given_off_less_taken_up": {"[NiCl2]2(g)": -4.2, "AlCl3(g)": 3.4, "AlHCl2(g)": 1.6, "NiCl2(g)": 0.063, "H2(g)": 0.027}, "left_after_its_purge": {"NiCl2*": 4.5, "Al*": 4.2, "AlCl*": 2.3, "AlCl3*": 2.1, "H*": 0.71, "AlCl2*": 0.68}, "change_in_solids": {"Al(s)": -4.0, "Ni2Al3(s)": 1.9, "NiAl3(s)": -0.038, "Ni3Al4(s)": 0.028}}, {"dose": "AlH3(N(CH3)3)", "gases_given_off_less_taken_up": {"H2(g)": 64, "AlH3(N(CH3)3)(g)": -44, "N(CH3)3(g)": 44, "AlCl3(g)": 0.74, "AlHCl2(g)": 0.66}, "left_after_its_purge": {"Al*": 12, "Cl*": 4.8, "AlCl3*": 3.5, "H*": 2.3}, "change_in_solids": {"Al(s)": 16, "NiAl3(s)": 8.4, "Ni2Al3(s)": -1.9, "Ni3Al4(s)": -0.027}}]}, "simulated_window_up_to_400_°C": {"rev-vdW-DF2": "none", "r²SCAN+rVV10": "none", "optB88-vdW": "none", "RPBE": "none", "agreement": "No functional has one.", "rev-vdW-DF2, if every adsorbate crowds every other": "none", "rev-vdW-DF2, if a metal atom can join or leave the film with one halogen, as at a kink": "none"}}